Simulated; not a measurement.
{"formula": "BaPtPuS3", "space_group": "Cmcm", "property": "magnetic ground state among collinear orders", "method": {"name": "r²SCAN", "program": "dft", "known_error": "On compounds of Ce, Yb and the actinides in our tests, it told rightly whether a magnet has a net moment or is an antiferromagnet in 29 of 41, and gave moments to 30 of 43 that have no magnetic order."}, "notes": ["The moments are spins alone, and a site's is that within a sphere whose radius is about 0.4 of its atom's shortest bond.", "A label such as S2 counts that element's sites, in the structure's order.", "The values with spin–orbit coupling rest on a further run, with no atom moved and the spins started along c. All the others leave it out. A small change in an actinide's spin doesn't show that the coupling matters little.", "A partly filled 5f shell has several states in r²SCAN, and a calculation can end in one that is up to 0.1 eV per atom above the lowest, with another gap and another ranking of the magnetic orders.", "The moments on plutonium are the spins alone, without the orbital moment, which opposes the spin and is usually as large or larger. The real moments on plutonium, and their order, may be quite different, or they may vanish. With five 5f electrons plutonium's real moment is about 1 μB at most, and with six it is zero, so a larger spin here doesn't mean a larger real moment.", "The fillings of the 5f orbitals in these states weren't compared, so some of the difference between them may not be a coupling of the spins.", "r²SCAN puts the filled 5f levels of plutonium too high and the empty ones too low, so the real gap may be much wider than r²SCAN's."], "caution": "Some of these results are doubtful; see the notes after them.", "values": {"magnetic_order": "antiferromagnetic", "kind_of_order_is_decided_in_this_method": true, "net_moment_μB_per_formula_unit": 0.0, "site_moments_μB": {"Pu": [4.28, -4.28], "S2": [0.06, -0.06]}, "with_spin_orbit": {"sizes_of_spin_moments_μB": {"Pu": 4.1}}, "without_it_on_the_same_k_points": {"sizes_of_spin_moments_μB": {"Pu": 4.28}}, "list_of_orders": [{"order": "spins opposed in none of the Pu–Pu pairs at 4.07 Å, half at 5.08 Å and none at 7.09 Å", "energy_meV_per_magnetic_atom": -4.8}, {"order": "the ground state's order (spins opposed in none of the Pu–Pu pairs at 4.07 Å, all at 5.08 Å and none at 7.09 Å)", "energy_meV_per_magnetic_atom": -3.2}, {"order": "spins opposed in none of the Pu–Pu pairs at 4.07 Å, all at 5.08 Å and all at 7.09 Å", "energy_meV_per_magnetic_atom": -2.2}, {"order": "spins opposed in none of the Pu–Pu pairs at 4.07 Å, half at 5.08 Å and all at 7.09 Å", "energy_meV_per_magnetic_atom": -0.6}, {"order": "parallel spins on Pu with Pt opposed", "energy_meV_per_magnetic_atom": 0}, {"order": "spins opposed in all of the Pu–Pu pairs at 4.07 Å, all at 5.08 Å and half at 7.09 Å", "energy_meV_per_magnetic_atom": 5.6}]}, "structure": {"cell": {"a": 4.029, "b": 13.842, "c": 10.066}, "sites": [["Ba", "4c", 0, 0.2537, 0.25], ["Pt", "4c", 0, 0.5291, 0.25], ["Pu", "4a", 0, 0, 0], ["S", "4c", 0, 0.9259, 0.25], ["S", "8f", 0, 0.3656, 0.558]], "relaxed_in": "r²SCAN", "starting_structure": "a calculated one from the Alexandria database"}, "ground_state": {"method": "r²SCAN", "program": "dft", "energy_above_hull_meV_per_atom": 72}, "notes_on_the_results": {"notes": ["By their coarse meshes of k-points, the list's energies can be several meV off.", "Spins are parallel out to 4.03 Å, and opposed in all of the Pu–Pu pairs at 5.03 Å and in all at 6.45 Å. The spins form alternating (001) layers, 5.0 Å apart.", "No state is clearly lower than this one, of those found from nine collinear starts. The list's distances and energies, per Pu, are from rougher runs with fewer k-points, on the structure relaxed from parallel spins. With the two compared states relaxed and with the full k-points, this state lies 24 meV per Pu below the state whose large Pu spins are parallel. The order that is lowest in the list was relaxed too, and ended clearly higher. The list leaves out further states, from +2.5 up.", "This order ends lower than in the list, after a relaxation that strains the crystal by up to 1.8% and shifts atoms by up to 0.06 Å."]}}